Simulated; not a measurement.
{"formula": "TlFeBr4", "space_group": "Pnna", "property": "infrared spectrum", "method": {"name": "r²SCAN+U+rVV10 (U = 2.5 eV on Fe), from the harmonic vibrations at Γ and the Born charges, with those charges from Berry phases, and with the electronic permittivity in HSE06", "program": "dft", "known_error": "In our tests of r²SCAN on 200 measured infrared and Raman lines of 41 crystals, half of the frequencies were within 1.6% and nine in ten within 7%, soft ones worst, but no intensity was compared with a measurement; none of those tests was on a magnet."}, "notes": ["In our tests HSE06's electronic permittivity was 5% below the measured one in MnO, and 7 to 25% below PBEsol+U's in four oxides.", "By symmetry, the optical modes are 8Ag + 9B1g + 10B2g + 9B3g, seen in Raman spectra alone; 8B1u + 9B2u + 8B3u, seen in infrared spectra alone; and 8Au, seen in neither.", "Only a few kinds of bond are examined in naming a mode's motion, so it may also stretch others.", "The lines are at their harmonic, transverse frequencies. Stability away from Γ wasn't calculated. Intensities are areas, averaged over directions and for a mole of the formula as it's written. A relative one has the largest as 100, and is null where symmetry forbids the line. Brackets give the direction of the field that is absorbed. Only the main shares of the kinetic energy are given.", "The values leave out spin–orbit coupling.", "The remaining notes are on the crystal's structure and ground state.", "In our tests on five chlorides and bromides, the gap in r²SCAN with a U was up to 1.5 eV too narrow.", "r²SCAN+U+rVV10 can choose the wrong magnetic order, or give one to a crystal that really has none."], "caution": "Some of these results are doubtful; see the notes after them.", "structure": {"cell": {"a": 7.732, "b": 10.047, "c": 10.108}, "sites": [["Tl", "4d", 0.1695, 0.25, 0.25], ["Fe", "4c", 0.25, 0, 0.6819], ["Br", "8e", 0.0097, 0.0485, 0.8176], ["Br", "8e", 0.1644, 0.6819, 0.9497]], "relaxed_in": "r²SCAN+U+rVV10 (U = 2.5 eV on Fe)", "starting_structure": "a measured one from the Crystallography Open Database"}, "values": {"infrared_active_lines": 25, "strongest_line_cm-1": 277, "its_intensity_km_per_mol": 180, "total_intensity_km_per_mol": 616, "highest_polar_longitudinal_frequency_cm-1": 310, "lines": [{"frequency_cm-1": 14, "symmetry": "B2g", "relative_intensity": null, "raman_active": true, "kinetic_energy": "Br 49%, Tl 45%"}, {"frequency_cm-1": 19, "symmetry": "B2g", "relative_intensity": null, "raman_active": true, "kinetic_energy": "Tl 66%, Br 33%"}, {"frequency_cm-1": 25, "symmetry": "B3g", "relative_intensity": null, "raman_active": true, "kinetic_energy": "Tl 46%, Br 45%"}, {"frequency_cm-1": 29, "symmetry": "B2u (∥ b)", "relative_intensity": 3, "raman_active": false, "kinetic_energy": "Br 77%, Tl 19%", "motion": "turns FeBr₄ groups"}, {"frequency_cm-1": 34, "symmetry": "Ag", "relative_intensity": null, "raman_active": true, "kinetic_energy": "Tl 80%, Br 19%"}, {"frequency_cm-1": 34, "symmetry": "B3u (∥ a)", "relative_intensity": 3, "raman_active": false, "kinetic_energy": "Br 80%, Tl 16%", "motion": "turns FeBr₄ groups"}, {"frequency_cm-1": 35, "symmetry": "B3g", "relative_intensity": null, "raman_active": true, "kinetic_energy": "Br 87%"}, {"frequency_cm-1": 35, "symmetry": "B2g", "relative_intensity": null, "raman_active": true, "kinetic_energy": "Br 52%, Tl 45%"}, {"frequency_cm-1": 35, "symmetry": "B1g", "relative_intensity": null, "raman_active": true, "kinetic_energy": "Tl 74%, Br 23%"}, {"frequency_cm-1": 37, "symmetry": "Au", "relative_intensity": null, "raman_active": false, "kinetic_energy": "Br 78%", "motion": "shifts FeBr₄ groups"}, {"frequency_cm-1": 38, "symmetry": "B1u (∥ c)", "relative_intensity": 6, "raman_active": false, "kinetic_energy": "Tl 79%, Br 20%"}, {"frequency_cm-1": 39, "symmetry": "B2u (∥ b)", "relative_intensity": 0, "raman_active": false, "kinetic_energy": "Tl 87%"}, {"frequency_cm-1": 40, "symmetry": "B1u (∥ c)", "relative_intensity": 2, "raman_active": false, "kinetic_energy": "Tl 63%, Br 31%"}, {"frequency_cm-1": 41, "symmetry": "Ag", "relative_intensity": null, "raman_active": true, "kinetic_energy": "Br 93%", "motion": "turns FeBr₄ groups"}, {"frequency_cm-1": 43, "symmetry": "Au", "relative_intensity": null, "raman_active": false, "kinetic_energy": "Tl 88%"}, {"frequency_cm-1": 44, "symmetry": "B1g", "relative_intensity": null, "raman_active": true, "kinetic_energy": "Br 53%, Tl 40%"}, {"frequency_cm-1": 46, "symmetry": "B2u (∥ b)", "relative_intensity": 6, "raman_active": false, "kinetic_energy": "Br 71%, Tl 27%", "motion": "turns FeBr₄ groups"}, {"frequency_cm-1": 47, "symmetry": "B3u (∥ a)", "relative_intensity": 0, "raman_active": false, "kinetic_energy": "Br 96%", "motion": "turns FeBr₄ groups"}, {"frequency_cm-1": 48, "symmetry": "B1g", "relative_intensity": null, "raman_active": true, "kinetic_energy": "Tl 54%, Br 46%"}, {"frequency_cm-1": 50, "symmetry": "Ag", "relative_intensity": null, "raman_active": true, "kinetic_energy": "Br 69%, Fe 21%", "motion": "shifts FeBr₄ groups"}, {"frequency_cm-1": 50, "symmetry": "B2g", "relative_intensity": null, "raman_active": true, "kinetic_energy": "Br 84%", "motion": "shifts FeBr₄ groups"}, {"frequency_cm-1": 51, "symmetry": "B2u (∥ b)", "relative_intensity": 3, "raman_active": false, "kinetic_energy": "Br 73%, Tl 18%", "motion": "shifts FeBr₄ groups"}, {"frequency_cm-1": 54, "symmetry": "Au", "relative_intensity": null, "raman_active": false, "kinetic_energy": "Br 98%", "motion": "turns FeBr₄ groups"}, {"frequency_cm-1": 55, "symmetry": "B3g", "relative_intensity": null, "raman_active": true, "kinetic_energy": "Br 82%"}, {"frequency_cm-1": 57, "symmetry": "B2g", "relative_intensity": null, "raman_active": true, "kinetic_energy": "Br 72%, Tl 19%"}, {"frequency_cm-1": 58, "symmetry": "B3u (∥ a)", "relative_intensity": 19, "raman_active": false, "kinetic_energy": "Br 52%, Tl 40%"}, {"frequency_cm-1": 58, "symmetry": "B3g", "relative_intensity": null, "raman_active": true, "kinetic_energy": "Br 56%, Tl 40%"}, {"frequency_cm-1": 60, "symmetry": "B2u (∥ b)", "relative_intensity": 3, "raman_active": false, "kinetic_energy": "Br 81%", "motion": "turns FeBr₄ groups"}, {"frequency_cm-1": 61, "symmetry": "B1u (∥ c)", "relative_intensity": 0, "raman_active": false, "kinetic_energy": "Br 90%"}, {"frequency_cm-1": 61, "symmetry": "B1g", "relative_intensity": null, "raman_active": true, "kinetic_energy": "Br 70%, Tl 18%"}, {"frequency_cm-1": 65, "symmetry": "B3u (∥ a)", "relative_intensity": 5, "raman_active": false, "kinetic_energy": "Br 79%"}, {"frequency_cm-1": 66, "symmetry": "B2g", "relative_intensity": null, "raman_active": true, "kinetic_energy": "Br 75%, Tl 20%", "motion": "turns FeBr₄ groups"}, {"frequency_cm-1": 69, "symmetry": "B1g", "relative_intensity": null, "raman_active": true, "kinetic_energy": "Br 93%", "motion": "bends FeBr₄ groups"}, {"frequency_cm-1": 69, "symmetry": "B1u (∥ c)", "relative_intensity": 1, "raman_active": false, "kinetic_energy": "Br 94%", "motion": "bends FeBr₄ groups"}, {"frequency_cm-1": 69, "symmetry": "B3g", "relative_intensity": null, "raman_active": true, "kinetic_energy": "Br 87%", "motion": "turns FeBr₄ groups"}, {"frequency_cm-1": 74, "symmetry": "B2u (∥ b)", "relative_intensity": 2, "raman_active": false, "kinetic_energy": "Br 86%", "motion": "bends FeBr₄ groups"}, {"frequency_cm-1": 74, "symmetry": "Ag", "relative_intensity": null, "raman_active": true, "kinetic_energy": "Br 100%", "motion": "bends FeBr₄ groups"}, {"frequency_cm-1": 76, "symmetry": "Au", "relative_intensity": null, "raman_active": false, "kinetic_energy": "Br 97%", "motion": "bends FeBr₄ groups"}, {"frequency_cm-1": 78, "symmetry": "B3u (∥ a)", "relative_intensity": 0, "raman_active": false, "kinetic_energy": "Br 86%", "motion": "bends FeBr₄ groups"}, {"frequency_cm-1": 83, "symmetry": "B1u (∥ c)", "relative_intensity": 2, "raman_active": false, "kinetic_energy": "Br 87%", "motion": "bends FeBr₄ groups"}, {"frequency_cm-1": 84, "symmetry": "B1g", "relative_intensity": null, "raman_active": true, "kinetic_energy": "Br 93%", "motion": "bends FeBr₄ groups"}, {"frequency_cm-1": 84, "symmetry": "B2g", "relative_intensity": null, "raman_active": true, "kinetic_energy": "Br 82%, Fe 16%", "motion": "bends FeBr₄ groups"}, {"frequency_cm-1": 85, "symmetry": "Ag", "relative_intensity": null, "raman_active": true, "kinetic_energy": "Br 97%", "motion": "bends FeBr₄ groups"}, {"frequency_cm-1": 88, "symmetry": "B3g", "relative_intensity": null, "raman_active": true, "kinetic_energy": "Br 92%", "motion": "bends FeBr₄ groups"}, {"frequency_cm-1": 88, "symmetry": "Au", "relative_intensity": null, "raman_active": false, "kinetic_energy": "Br 86%", "motion": "bends FeBr₄ groups"}, {"frequency_cm-1": 89, "symmetry": "B1g", "relative_intensity": null, "raman_active": true, "kinetic_energy": "Br 88%", "motion": "bends FeBr₄ groups"}, {"frequency_cm-1": 91, "symmetry": "Ag", "relative_intensity": null, "raman_active": true, "kinetic_energy": "Br 89%", "motion": "bends FeBr₄ groups"}, {"frequency_cm-1": 91, "symmetry": "B1u (∥ c)", "relative_intensity": 7, "raman_active": false, "kinetic_energy": "Br 90%", "motion": "bends FeBr₄ groups"}, {"frequency_cm-1": 97, "symmetry": "Au", "relative_intensity": null, "raman_active": false, "kinetic_energy": "Br 98%", "motion": "bends FeBr₄ groups"}, {"frequency_cm-1": 99, "symmetry": "B2g", "relative_intensity": null, "raman_active": true, "kinetic_energy": "Br 87%", "motion": "bends FeBr₄ groups"}, {"frequency_cm-1": 99, "symmetry": "B3u (∥ a)", "relative_intensity": 3, "raman_active": false, "kinetic_energy": "Br 88%", "motion": "bends FeBr₄ groups"}, {"frequency_cm-1": 101, "symmetry": "B2u (∥ b)", "relative_intensity": 2, "raman_active": false, "kinetic_energy": "Br 83%, Fe 15%", "motion": "bends FeBr₄ groups"}, {"frequency_cm-1": 106, "symmetry": "B3g", "relative_intensity": null, "raman_active": true, "kinetic_energy": "Br 88%", "motion": "bends FeBr₄ groups"}, {"frequency_cm-1": 198, "symmetry": "Au", "relative_intensity": null, "raman_active": false, "kinetic_energy": "Br 100%", "motion": "stretches Fe–Br symmetrically"}, {"frequency_cm-1": 199, "symmetry": "B1g", "relative_intensity": null, "raman_active": true, "kinetic_energy": "Br 100%", "motion": "stretches Fe–Br symmetrically"}, {"frequency_cm-1": 200, "symmetry": "B1u (∥ c)", "relative_intensity": 0, "raman_active": false, "kinetic_energy": "Br 100%", "motion": "stretches Fe–Br symmetrically"}, {"frequency_cm-1": 201, "symmetry": "Ag", "relative_intensity": null, "raman_active": true, "kinetic_energy": "Br 100%", "motion": "stretches Fe–Br symmetrically"}, {"frequency_cm-1": 271, "symmetry": "B2u (∥ b)", "relative_intensity": 37, "raman_active": false, "kinetic_energy": "Fe 66%, Br 34%", "motion": "stretches Fe–Br antisymmetrically"}, {"frequency_cm-1": 273, "symmetry": "B2g", "relative_intensity": null, "raman_active": true, "kinetic_energy": "Fe 64%, Br 36%", "motion": "stretches Fe–Br antisymmetrically"}, {"frequency_cm-1": 274, "symmetry": "B3g", "relative_intensity": null, "raman_active": true, "kinetic_energy": "Fe 66%, Br 34%", "motion": "stretches Fe–Br antisymmetrically"}, {"frequency_cm-1": 277, "symmetry": "B3u (∥ a)", "relative_intensity": 100, "raman_active": false, "kinetic_energy": "Fe 68%, Br 32%", "motion": "stretches Fe–Br antisymmetrically"}, {"frequency_cm-1": 281, "symmetry": "Ag", "relative_intensity": null, "raman_active": true, "kinetic_energy": "Fe 67%, Br 33%", "motion": "stretches Fe–Br antisymmetrically"}, {"frequency_cm-1": 281, "symmetry": "B1u (∥ c)", "relative_intensity": 71, "raman_active": false, "kinetic_energy": "Fe 68%, Br 32%", "motion": "stretches Fe–Br antisymmetrically"}, {"frequency_cm-1": 282, "symmetry": "Au", "relative_intensity": null, "raman_active": false, "kinetic_energy": "Fe 65%, Br 34%", "motion": "stretches Fe–Br antisymmetrically"}, {"frequency_cm-1": 290, "symmetry": "B1g", "relative_intensity": null, "raman_active": true, "kinetic_energy": "Fe 68%, Br 32%", "motion": "stretches Fe–Br antisymmetrically"}, {"frequency_cm-1": 292, "symmetry": "B2u (∥ b)", "relative_intensity": 43, "raman_active": false, "kinetic_energy": "Fe 69%, Br 31%", "motion": "stretches Fe–Br antisymmetrically"}, {"frequency_cm-1": 292, "symmetry": "B2g", "relative_intensity": null, "raman_active": true, "kinetic_energy": "Fe 70%, Br 30%", "motion": "stretches Fe–Br antisymmetrically"}, {"frequency_cm-1": 297, "symmetry": "B3g", "relative_intensity": null, "raman_active": true, "kinetic_energy": "Fe 71%, Br 29%", "motion": "stretches Fe–Br antisymmetrically"}, {"frequency_cm-1": 300, "symmetry": "B3u (∥ a)", "relative_intensity": 24, "raman_active": false, "kinetic_energy": "Fe 69%, Br 31%", "motion": "stretches Fe–Br antisymmetrically"}]}, "ground_state": {"method": "r²SCAN+U+rVV10", "program": "dft", "energy_above_hull_meV_per_atom": 6, "magnetic_order": "antiferromagnetic"}, "notes_on_the_results": {"notes": ["The Born charges, as means over directions and each element's atoms, are 1.98 for Tl, 2.41 for Fe and −1.10 for Br. A line's dipole needn't follow from the mean Born charges, since their principal values run from 1.39 to 2.32 for Tl and from −2.17 to −0.33 for Br.", "The lowest vibration at Γ, at 14 cm⁻¹, is too near zero to tell whether the crystal would distort."]}, "run_times": {"this_property": ["r²SCAN+U+rVV10 finite-difference Γ-point phonons with their ground state (24 atoms, 24 k-points, spin-polarised): 13 min on 16 vCPUs (Intel Xeon).", "r²SCAN+U+rVV10 single point with Berry-phase polarisation, 19 runs (24 atoms, 36 k-points, spin-polarised): 18 to 54 s each on 16 vCPUs, summing to 11 min.", "HSE06 single point (24 atoms, 8 k-points, spin-polarised): 71 s on 16 vCPUs (AMD EPYC).", "HSE06 DFPT permittivity and Born charges with their ground state (24 atoms, 8 k-points, further k-points of its own for the field's response, spin-polarised): 17 min on 32 vCPUs (AMD EPYC).", "Together these used 15 vCPU-hours."]}}